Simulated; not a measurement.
{"formula": "TbPO4", "space_group": "I4_1/amd", "property": "point defect", "of": {"defect": "interstitial O"}, "method": {"name": "HSE06 supercell at one k-point, with the atoms held where r²SCAN left them after a search in PBEsol, and corrected for its size", "program": "VASP 6.6.1, with our DFT code for the band gap and the permittivities, and pydefect 0.10.1 for the correction"}, "notes": ["Charges from +2 to −2 were calculated, in a supercell of 72 atoms whose images lie 9.8 Å apart. There, at one mean-value k-point, away from Γ, VASP relaxed 16 defect structures with PBEsol, and then, with r²SCAN, the best at each charge that the defect held. A relaxation stops, often at its first step in the second functional, once it is predicted to gain under 4 meV more in the first or 8 meV in the second, and that gain is counted. One that runs out of steps may have up to 50 meV left. The size correction (after Kumagai and Oba) uses a static permittivity of 8.1 to 9.1 by axis.", "A real Tb ion may take a hole itself, and turn tetravalent, so a state or level that has holes on other atoms may not be real.", "Each charge's spin was chosen at a k-point that splits degenerate levels, and in PBEsol unless another came close there, so a higher one may be the true one. Only its likeliest places were calculated, so a lower one may have been missed. Only the nearest neighbours are listed, so longer bonds may be left out.", "The remaining notes are on the crystal's structure and ground state.", "Tb is calculated as trivalent, with its 4f electrons held in the core, so their moment and levels are left out. Its PAW file is pslibrary's, regenerated with an added f projector that was set by agreement with VASP.", "Tb's filled 4f level can really lie above the anions' bands, and narrow the gap greatly.", "The gap in r²SCAN is usually too narrow, unless a real 4f level lies inside it."], "caution": "Some of these results are doubtful; see the notes after them.", "structure": {"origin_choice": 2, "cell": {"a": 6.925, "c": 6.044}, "sites": [["Tb", "4a", 0, 0.75, 0.125], ["P", "4b", 0, 0.25, 0.375], ["O", "16h", 0, 0.0757, 0.2164]], "relaxed_in": "r²SCAN", "starting_structure": "a measured one from the Crystallography Open Database"}, "values": {"host_band_gap_eV": 7.88, "stable_charges": [1, 0, -2], "further_charges_may_be_stable": true, "transition_levels": [{"charges": "+1/0", "above_valence_band_eV": 0.95, "below_conduction_band_eV": 6.93}, {"charges": "0/-2", "above_valence_band_eV": 3.91, "below_conduction_band_eV": 3.97}]}, "ground_state": {"method": "r²SCAN", "program": "our DFT code", "energy_above_hull_meV_per_atom": 0, "magnetic_order_without_4f_moments": "none"}, "notes_on_the_results": {"notes": ["VASP then ran HSE06 on five of the defect's structures and on the perfect cell, with the atoms held. Those are the states that were stable in r²SCAN or might become so, and the hybrid hasn't tested any other charge. The valence-band top is the perfect cell's highest level, moved by r²SCAN's step from its k-point to the true top, and the gap of 7.9 eV is HSE06's by our DFT code. The 4f electrons of Tb are held in the core, so any band edge, level or trapping that they would bring is left out.", "As the Fermi level rises through the gap, the defect's charge goes from +1 to 0, then −2. (+1/0) lies 0.95 eV above the valence-band top and 6.93 eV below the conduction-band bottom. (0/−2) lies 3.91 eV above the valence-band top and 3.97 eV below the conduction-band bottom. It takes more than one electron at once, but there the charge −1 lies 0.06 eV higher, so near that a negative U isn't shown.", "Counting from the valence-band top, the study from r²SCAN's energies, in the same gap, has (+1/0) at 1.07 eV; (0/−1) at 3.76 eV; (−1/−2) at 3.88 eV.", "At a charge of −2, it has 1 P at 1.61 Å and 1 Tb at 2.35 Å, and one O atom has moved 0.8 Å away from it. At a charge of 0, it has 1 O at 1.51 Å. At a charge of +1, with one unpaired electron and 59% of the atoms' spin on one O, it has 1 O at 1.38 Å.", "At a charge of +1, HSE06 leaves a force of 1.4 eV/Å, net of any in the perfect cell, on an atom, so that state might gain up to some tenths of an eV by relaxing.", "HSE06 often makes so wide a gap too narrow, by a few tenths of an eV or, in the widest, by over 2 eV, so levels may lie further from one edge or both than is given, and one just inside the true gap may be missed.", "The remaining notes are on the crystal's structure and ground state.", "Only estimates put some other structures of this formula higher, so one may still be lower. They rest partly on a stored DFT result in VASP's r²SCAN, shifted by a fit to the scale of our DFT code's r²SCAN, and partly on a structure that a learned potential relaxed, and DFT didn't."], "on_the_method": {"known_error": "This sort of defect wasn't checked systematically, but donors' levels deeper than 0.1 eV were 0.3 eV from measured ones on average, and anion vacancies' 0.5 eV."}}, "run_times": {"this_property": ["Our DFT code, r²SCAN single point (12 atoms, 4×4×4 k-mesh): 8 s on 4 vCPUs (Intel Xeon).", "Our DFT code, HSE06 single point with band energies (12 atoms, 32 k-points, bands at 2 k-points): 18 s on 16 vCPUs (Intel Xeon).", "Our DFT code, r²SCAN single point with band energies (12 atoms, 5×5×5 k-mesh, bands at 4 k-points): 9 s on 4 vCPUs (Intel Xeon).", "Our DFT code, r²SCAN DFPT Γ-point phonons, permittivity and Born charges with their ground state (12 atoms, 4×4×4 k-mesh): 43 s on 16 vCPUs (AMD EPYC).", "pydefect, finite-size charge corrections, 19 runs: 2 to 3 s each on 4 vCPUs (AMD EPYC), summing to 39 s.", "Its runs, timed or not, include those on the perfect crystal, and the semilocal search for the defect's structures."]}}